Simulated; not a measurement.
{"formula": "C12H8CuN4O2", "space_group": "P-1", "property": "orbital make-up of the electronic states", "method": {"name": "r²SCAN+rVV10, with Löwdin's projections of the states", "program": "our DFT code", "known_error": "In our tests on 61 crystals, our DFT code and VASP agreed within 0.05 eV on a centre and 1 point on a share nine times in ten, but another choice of orbitals often changes a share by 10 to 60% of itself, and typically moves a centre by 0.1 eV, or by 0.3 for an early metal's d and 0.7 for a metal's p."}, "notes": ["Our DFT code projects the states on free atoms' orbitals, made orthogonal by Löwdin's method, and our own script averages over energy, so counts and shares are approximate.", "A shell's centre is the mean energy of the middle 80% of its filled states, over all its element's atoms, and its marks are the means around their 10% and 90% points. Its count includes its share of the bonds, so a formally empty shell has one too.", "What a shell has below the lowest energy that is counted, as in the 2s bands of N, O and F, is left out, so its count can be short.", "Energies are from the valence-band top, and states are counted down to −12 eV. A shell may have gaps between its marks, so its centre is a mean and needn't be a level. Weight in a distant band can pull a mark far out, and the centre too.", "The shares of the highest filled and the lowest empty state are means over any states that are degenerate with them. Those within 0.3 eV can differ, since a flatter band nearby can outweigh that state.", "The rest of the states lies in shells that aren't named, such as most elements' outer s, or in no orbital, as between the atoms. Most metals' empty p shells aren't projected on, so their neighbours' counts and shares take in part of that weight.", "The remaining notes are on the crystal's structure and ground state.", "Without a U, the gap in r²SCAN+rVV10 of a compound with moments on an open d shell can be several times too narrow.", "r²SCAN+rVV10 can choose the wrong magnetic order, or give one to a crystal that really has none."], "caution": "The crystal's structure or ground state is in some doubt; see the notes after the results.", "values": {"filled_shells": {"Cu 3d": {"electrons_per_atom": 9.3, "centre_eV": -2.23, "lower_mark_eV": -4.7, "upper_mark_eV": -0.8}, "C 2p": {"electrons_per_atom": 2.5, "centre_eV": -5.42, "lower_mark_eV": -9.1, "upper_mark_eV": -2.1}, "O 2p": {"electrons_per_atom": 4.6, "centre_eV": -4.7, "lower_mark_eV": -7.5, "upper_mark_eV": -1.0}, "N 2p": {"electrons_per_atom": 3.7, "centre_eV": -4.12, "lower_mark_eV": -8.0, "upper_mark_eV": -1.0}, "H 1s": {"electrons_per_atom": 0.7, "centre_eV": -6.41, "lower_mark_eV": -9.8, "upper_mark_eV": -3.9}}, "shares_within_0.3_eV_of_the_valence_band_top_percent": {"N 2p": 39, "Cu 3d": 28, "O 2p": 14, "C 2p": 9, "H 1s": 1, "the rest": 10}, "shares_within_0.3_eV_of_the_conduction_band_bottom_percent": {"Cu 3d": 55, "N 2p": 20, "C 2p": 7, "O 2p": 5, "H 1s": 1, "the rest": 11}, "shares_of_the_highest_filled_state_percent": {"N 2p": 40, "Cu 3d": 28, "O 2p": 12, "C 2p": 9, "H 1s": 1, "the rest": 10}, "shares_of_the_lowest_empty_state_percent": {"Cu 3d": 55, "N 2p": 19, "C 2p": 9, "O 2p": 5, "H 1s": 1, "the rest": 11}, "other_spins_edge_below_the_valence_band_top_eV": 0.3, "other_spins_edge_above_the_conduction_band_bottom_eV": 0.33, "top_and_bottom_have_opposite_spins": true}, "structure": {"cell": {"a": 6.49, "b": 9.824, "c": 10.204, "alpha": 116.19, "beta": 98.35, "gamma": 103.57}, "sites": [["Cu", "2i", 0.2258, 0.1595, 0.0628], ["C", "2i", 0.2031, 0.1467, 0.4738], ["C", "2i", 0.2126, 0.1059, 0.3267], ["C", "2i", 0.2049, 0.3004, 0.5696], ["C", "2i", 0.2253, 0.3597, 0.3677], ["C", "2i", 0.2159, 0.4089, 0.5163], ["C", "2i", 0.24, 0.4631, 0.2985], ["C", "2i", 0.2553, 0.6237, 0.3757], ["C", "2i", 0.2573, 0.4744, 0.0781], ["C", "2i", 0.2634, 0.8328, 0.9165], ["C", "2i", 0.2711, 0.7105, 0.299], ["C", "2i", 0.271, 0.635, 0.1475], ["C", "2i", 0.3034, 0.0519, 0.7676], ["O", "2i", 0.3107, 0.7211, 0.8333], ["O", "2i", 0.3484, 0.9628, 0.6595], ["N", "2i", 0.209, 0.9384, 1.0022], ["N", "2i", 0.2238, 0.2099, 0.2754], ["N", "2i", 0.2424, 0.391, 0.1518], ["N", "2i", 0.2565, 0.1453, 0.8717], ["H", "2i", 0.1986, 0.0598, 0.5123], ["H", "2i", 0.2003, 0.3366, 0.6858], ["H", "2i", 0.2117, -0.0115, 0.2458], ["H", "2i", 0.2199, 0.5298, 0.5904], ["H", "2i", 0.2592, 0.408, 0.961], ["H", "2i", 0.2597, 0.6827, 0.4946], ["H", "2i", 0.2884, 0.8368, 0.3591], ["H", "2i", 0.2845, 0.6984, 0.0835]], "relaxed_in": "r²SCAN+rVV10", "starting_structure": "a measured one from the Crystallography Open Database"}, "ground_state": {"method": "r²SCAN+rVV10", "program": "our DFT code", "energy_above_hull_meV_per_atom": 230, "magnetic_order": "ferromagnetic", "kind_of_order_is_decided_in_this_method": false}, "notes_on_the_results": {"notes": ["The remaining notes are on the crystal's structure and ground state.", "Its volume ends 5% smaller than in the measured structure from which it began. The calculation leaves out thermal and zero-point expansion.", "The magnetic order is undecided, since the lowest states are too close to rank with confidence.", "The gap depends on the order: in r²SCAN+rVV10 and on the same k-points, another state, with opposed spins and no net moment, has a gap that is 0.06 eV wider."]}, "run_times": {"this_property": ["Our DFT code, r²SCAN+rVV10 single point with density of states (54 atoms, 36 k-points, 441-point k-mesh for the density of states, spin-polarised): 5.2 min on 16 vCPUs (AMD EPYC)."]}}